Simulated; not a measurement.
{"formula": "Fe5SiB2", "space_group": "I4/mcm", "property": "phonon-limited electrical resistivity", "method": {"name": "Harmonic phonons and their coupling to each spin's electrons by linear response in PBEsol, without spin–orbit coupling, and then the Boltzmann equation with the spins held in the ground state's order, whose result our own script scales to the converged plasma energies", "program": "dft", "known_error": "It leaves out magnons and disorder of the spins, and in our tests it gave 0.24 to 0.79 times the measured resistivities of seven magnets that are ordered at 300 K, and Fe's current a polarisation of 21%, against 77% measured in a film (arXiv:2412.20531)."}, "notes": ["The mesh of phonons stands for a supercell 15 Å wide.", "The current is shared between the spins by Ziman's formula, as if only phonons scattered, and no collision flipped a spin.", "Magnons and disorder of the spins are left out. They add to the resistivity and mix the two spins' currents, the more so the nearer the ordering temperature is, which isn't calculated here.", "A magnet's phonons are interpolated plainly, with no correction from the mesh for the Fermi surface, which can put λ a fifth or more off.", "These numbers are for spins that are held in order, which can itself make directions differ. If the real crystal orders only below 300 K, or not at all, then at 300 K its current isn't polarised, and any disordered moments may scatter more than the phonons do.", "It's in PBEsol since the DFT code's linear response in r²SCAN doesn't take magnets.", "The remaining notes are on the crystal's structure and ground state.", "r²SCAN can give a metal moments that are too large, or that the real one lacks, and can choose the wrong order."], "caution": "Some of these results are doubtful; see the notes after them.", "values": {"resistivity_300K_microohm_cm": 69, "resistivity_by_axis_300K_microohm_cm": {"a": 62, "c": 91}, "current_weighted_mean_free_path_300K_nm": 2.5, "currents_spin_polarisation_towards_the_majority_percent": 23, "largest_size_of_that_polarisation_along_any_direction_percent": 24, "carriers_by_spin": {"majority": {"plasma_energy_eV": 1.9, "states_at_fermi_level_per_eV_per_atom": 0.33, "electron_phonon_coupling_lambda": 0.39, "transport_electron_phonon_coupling": 0.39}, "minority": {"plasma_energy_eV": 2.2, "states_at_fermi_level_per_eV_per_atom": 0.62, "electron_phonon_coupling_lambda": 0.83, "transport_electron_phonon_coupling": 0.86}}}, "measured": ["The measured Curie temperature is 784 K (quoted by Lejeune et al., Journal of Alloys and Compounds, 2018).", "Measured: resistivity 120 μΩ cm (polycrystal, 295 K)."], "structure": {"cell": {"a": 5.549, "c": 10.262}, "sites": [["Fe", "4c", 0, 0, 0], ["Fe", "16l", 0.1682, 0.6682, 0.1381], ["Si", "4a", 0, 0, 0.25], ["B", "8h", 0.3825, 0.8825, 0]], "relaxed_in": "r²SCAN", "starting_structure": "a calculated one from the Materials Project"}, "ground_state": {"method": "r²SCAN", "program": "dft", "energy_above_hull_meV_per_atom": 0, "magnetic_order": "ferromagnetic"}, "notes_on_the_results": {"notes": ["The values aren't for the structure given, but for the one to which it relaxes again in PBEsol, where its volume is 5.4% smaller. The moments within its atoms' spheres are 33% below the ground state's, and its net moment is 7.73 μB per formula unit, against the ground state's 11.28.", "The resistivity that is given without an axis is the inverse of the conductivity's mean over directions, any mean free path is a mean too, and each plasma energy a root mean square. The mean free path is so short that a real crystal's resistivity would begin to saturate.", "Any mean free path isn't scaled to the converged plasma energies, and its convergence wasn't checked. With an eighth of the points on the mesh for the Fermi surface, the resistivity differs by up to 4%. For a spin that carries much of the current, the density of states on the mesh for the Fermi surface is 5% below the converged one, so λ is probably about as much too low. The phonons' own mesh wasn't refined. At q = (0.5, 0, 0.5) in the reciprocal axes of the cell that is given, where a distortion would double the primitive cell, the phonons are merely interpolated, so an instability there could be missed."]}, "run_times": {"this_property": ["PBEsol single point, 2 runs (16 atoms, spin-polarised): 5 s (75 k-points) and 59 s (600 k-points) on 4 vCPUs.", "PBEsol relaxation (16 atoms, 245 k-points, spin-polarised, 7 steps): 20 s on 4 vCPUs (Intel Xeon 6975P-C).", "PBEsol DFPT electron–phonon coupling with its ground state and Boltzmann resistivity (16 atoms, 128 k-points, 16-point q-mesh, 3,456-point fine k- and q-mesh, spin-polarised): 60 min on 60 vCPUs (AMD EPYC).", "Together these used 61 vCPU-hours."]}}